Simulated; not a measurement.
{"formula": "YFeF6", "space_group": "Fm-3m", "property": "phonon spectrum", "method": {"name": "harmonic phonons by finite displacements in r²SCAN+U", "program": "Our DFT code for the forces and phonopy 4.13 for the interpolation, with our own scripts for the force constants and sums", "known_error": "In our tests of r²SCAN, 11 of 136 crystals with a measured structure had an imaginary mode, and in 7 crystals whose lowest mode was at 20i to 73i cm⁻¹, VASP's lay within 9 cm⁻¹ of it."}, "notes": ["The force constants are from frozen waves at 4 distinct wavevectors, on a superlattice that is at least 11 Å across.", "Its magnetic state has less symmetry than its space group, as has any distortion that comes with it, which can split modes, and where it makes two kinds of one named point, the softer is listed.", "The LO–TO splitting is from Born charges and ε∞ found by perturbation theory in our DFT code with PBEsol+U, on the crystal as relaxed in PBEsol+U, with a U of 3.5 eV on Fe, so the longitudinal modes and the highest frequency are less sure than the rest.", "The zone's boundary is listed only where a wave doubles the cell.", "The dispersion's lines are in the reciprocal axes of the conventional cell, and run from Γ up to the wave that doubles the primitive cell. A point with * is interpolated, which is least sure for the lowest branches, and can make a real mode imaginary. At ζ = 0 the longitudinal modes have their shift for that direction. The moments make some equivalent directions unlike. Each line is only one of those, and its indices don't say which.", "A negative frequency is an imaginary one.", "The remaining notes are on the crystal's structure and ground state.", "In our tests on five chlorides and bromides, the gap in r²SCAN with a U was up to 1.5 eV too narrow. We have tested no fluoride, whose gap may be several eV too narrow.", "r²SCAN+U can choose the wrong magnetic order, or give one to a crystal that really has none."], "caution": "Some of these results are doubtful; see the notes after them.", "values": {"has_imaginary_modes": true, "most_imaginary_frequency_cm-1": -24, "most_imaginary_at": "Γ", "highest_frequency_cm-1": 635, "optical_frequencies_at_gamma_cm-1": [-24, -24, -24, 134, 134, 134, 177, 177, 177, 239, 239, 239, 315, 315, 315, 448, 448, 477, 477, 477, 635], "frequencies_at_zone_boundary_cm-1": {"X": [-23, 50, 50, 88, 121, 121, 140, 151, 151, 164, 164, 170, 197, 197, 244, 331, 331, 361, 449, 476, 476, 477, 559, 616], "L": [62, 72, 72, 115, 115, 118, 170, 171, 171, 185, 185, 189, 219, 219, 258, 277, 277, 305, 434, 434, 493, 493, 627, 631]}, "dispersion_cm-1": {"(ζ, 0, 0)": {"ζ = 0": [-24, -24, -24, 0, 0, 0, 134, 134, 134, 177, 177, 235, 239, 239, 239, 315, 315, 315, 448, 448, 477, 477, 626, 635], "ζ = 1/4*": [-24, 27, 27, 30, 30, 79, 135, 136, 136, 178, 178, 233, 233, 236, 240, 298, 319, 319, 449, 450, 477, 477, 624, 634], "ζ = 1/2*": [-23, 47, 47, 70, 70, 137, 137, 142, 143, 176, 176, 205, 220, 220, 241, 297, 326, 326, 450, 454, 478, 478, 612, 629], "ζ = 3/4*": [-23, 51, 51, 104, 104, 132, 139, 149, 149, 165, 170, 170, 205, 205, 243, 330, 330, 338, 449, 465, 477, 477, 583, 620], "ζ = 1": [-23, 50, 50, 88, 121, 121, 140, 151, 151, 164, 164, 170, 197, 197, 244, 331, 331, 361, 449, 476, 476, 477, 559, 616]}, "(ζ, ζ, 0)": {"ζ = 0": [-24, -24, -24, 0, 0, 0, 134, 134, 134, 177, 177, 235, 239, 239, 239, 315, 315, 315, 448, 448, 477, 477, 626, 635], "ζ = 1/4*": [23, 33, 42, 42, 77, 90, 131, 139, 144, 178, 183, 223, 233, 234, 243, 296, 304, 323, 439, 450, 478, 486, 625, 634], "ζ = 1/2*": [63, 68, 70, 78, 115, 135, 140, 147, 169, 176, 191, 191, 219, 223, 237, 274, 298, 339, 433, 453, 478, 492, 617, 624], "ζ = 3/4*": [43, 84, 91, 98, 109, 110, 148, 150, 151, 169, 171, 184, 204, 207, 232, 309, 321, 354, 439, 463, 477, 485, 585, 618], "ζ = 1": [-23, 50, 50, 88, 121, 121, 140, 151, 151, 164, 164, 170, 197, 197, 244, 331, 331, 361, 449, 476, 476, 477, 559, 616]}, "(ζ, ζ, ζ)": {"ζ = 0": [-24, -24, -24, 0, 0, 0, 134, 134, 134, 177, 177, 235, 239, 239, 239, 315, 315, 315, 448, 448, 477, 477, 626, 635], "ζ = 1/8*": [-8, 13, 13, 43, 43, 53, 132, 137, 137, 179, 179, 232, 236, 236, 241, 311, 311, 314, 445, 445, 480, 480, 626, 635], "ζ = 1/4*": [37, 46, 46, 81, 81, 102, 127, 145, 145, 184, 184, 222, 228, 228, 247, 300, 300, 311, 439, 439, 487, 487, 625, 634], "ζ = 3/8*": [55, 65, 65, 107, 107, 121, 144, 157, 157, 189, 189, 206, 220, 220, 254, 285, 285, 307, 435, 435, 491, 491, 626, 632], "ζ = 1/2": [62, 72, 72, 115, 115, 118, 170, 171, 171, 185, 185, 189, 219, 219, 258, 277, 277, 305, 434, 434, 493, 493, 627, 631]}}, "density_of_states": {"bin_width_cm-1": 40, "percent_of_modes": [2, 9, 10, 14, 13, 12, 2, 7, 5, 0, 3, 8, 6, 0, 1, 7], "percent_imaginary": 0.5}, "mean_frequency_cm-1": null, "zero_point_energy_meV_per_atom": null, "vibrational_entropy_J_per_K_mol_atoms": null, "isochoric_heat_capacity_J_per_K_mol_atoms": null}, "structure": {"cell": {"a": 8.215}, "sites": [["Y", "4a", 0, 0, 0], ["Fe", "4b", 0.5, 0.5, 0.5], ["F", "24e", 0.2644, 0, 0]], "relaxed_in": "r²SCAN+U (U = 2.5 eV on Fe)", "starting_structure": "a calculated one from the Alexandria database"}, "ground_state": {"method": "r²SCAN+U", "program": "our DFT code", "energy_above_hull_meV_per_atom": 59, "magnetic_order": "antiferromagnetic"}, "notes_on_the_results": {"notes": ["There are imaginary modes at 2 of the 4 wavevectors that were calculated. The lowest calculated mode is 24i cm⁻¹ at Γ. It has 100% of its kinetic energy on F. F moves furthest. So the crystal would probably distort at 0 K, unless zero-point motion prevents it. Heat can make such a structure stable, which harmonic phonons can't show.", "The optical frequencies at Γ are without the shift of the longitudinal modes, which takes none above the highest.", "The sums over the modes don't count as values, since they need every mode to be real. With every imaginary mode, which is 0.5% of all, taken as a real one of the same size, the sums over the zone give a mean frequency of 258 cm⁻¹, a zero-point energy of 48.0 meV per atom, and at 298 K an entropy of 27.7 and a heat capacity of 21.3 J/(K·mol of atoms). The lowest gap in the spectrum runs from 258 to 274 cm⁻¹.", "The forces are those of its calculated antiferromagnetic order at 0 K."]}, "run_times": {"this_property": ["Our DFT code, r²SCAN+U single point, 12 runs (16 atoms, 32 k-points, spin-polarised): 22 to 36 s each on 4 vCPUs (AMD EPYC), summing to 6.2 min.", "Our DFT code, r²SCAN+U single point, 16 runs (32 atoms, 16 k-points, spin-polarised): 17 to 21 s each on 16 vCPUs (AMD EPYC), summing to 5.3 min.", "Our DFT code, PBEsol+U single point, 2 runs (16 atoms, spin-polarised): 9 s (32 k-points) and 21 s (196 k-points) on 4 vCPUs (AMD EPYC).", "Our DFT code, PBEsol+U relaxation (16 atoms, 32 k-points, spin-polarised, 5 steps): 18 s on 4 vCPUs (AMD EPYC).", "Our DFT code, PBEsol+U single point with band energies, 2 runs (16 atoms, 196 k-points, spin-polarised): 11 s (bands at 40 k-points) and 12 s (bands at 32 k-points) on 16 vCPUs (AMD EPYC).", "Our DFT code, PBEsol+U DFPT permittivity and Born charges with their ground state (16 atoms, 32 k-points, further k-points of its own for the field's response, spin-polarised): 23 s on 16 vCPUs (AMD EPYC).", "phonopy, phonon spectrum and thermal properties from given force constants (8 atoms): 3 s on 4 vCPUs (AMD EPYC).", "phonopy, phonon density of states from given force constants (8 atoms): 3 s on 4 vCPUs (AMD EPYC).", "phonopy, phonon dispersion from given force constants (8 atoms): 2 s on 4 vCPUs (AMD EPYC).", "Together these used 2.1 vCPU-hours."]}}